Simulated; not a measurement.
{"formula": "CoPt2", "space_group": "Immm", "property": "Bader charges", "method": {"name": "r²SCAN, with Bader's analysis of the density", "program": "our DFT code", "known_error": "In our tests on over 100 crystals, our DFT code's and VASP's mean charges of an element differed by 0.01 e in the median, and by about 0.3 e at most, in perchlorates, where our DFT code's match a calculation with all the electrons."}, "notes": ["A Bader charge is not an oxidation state: in a salt it's usually smaller, and in an alloy it also counts how the atoms share the space.", "Our own script averages the atoms' charges, and gives any maximum of the density on a bond between two like atoms of a non-metal or metalloid to those atoms.", "Electrons between the atoms, as in an electride, count as an atom's unless the density has a maximum there.", "The values leave out spin–orbit coupling.", "The remaining notes are on the crystal's structure and ground state.", "r²SCAN puts the magnetic metals Cr, Fe and Co too low in energy beside many of their compounds, so one that has been made can seem unstable, most of all where that element is among its competing phases.", "r²SCAN can give a metal moments that are too large, or that the real one lacks, and can choose the wrong order."], "caution": "The crystal's structure or ground state is in some doubt; see the notes after the results.", "structure": {"cell": {"a": 2.708, "b": 3.774, "c": 8.272}, "sites": [["Co", "2a", 0, 0, 0], ["Pt", "4i", 0, 0, 0.3391]], "relaxed_in": "r²SCAN", "starting_structure": "a calculated one from the Alexandria database"}, "values": {"mean_charges_e": {"Co": 0.66, "Pt": -0.33}, "mean_basin_volumes_Å3": {"Co": 10.0, "Pt": 16.1}}, "ground_state": {"method": "r²SCAN", "program": "our DFT code", "energy_above_hull_meV_per_atom": 51, "magnetic_order": "ferromagnetic"}, "notes_on_the_results": {"notes": ["The remaining notes are on the crystal's structure and ground state.", "The crystal lies 51 meV per atom above another structure of this formula, one from Alexandria in space group I4/mmm."]}, "run_times": {"this_property": ["Our DFT code, r²SCAN single point with Bader charges (3 atoms, 4,608 k-points, spin-polarised): 2.1 min on 4 vCPUs (Intel Xeon)."]}}